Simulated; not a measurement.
{"formula": "C13H16O3", "space_group": "P2_1", "property": "orbital make-up of the electronic states", "method": {"name": "r²SCAN+rVV10, with Löwdin's projections of the states", "program": "our DFT code", "known_error": "In our tests on 61 crystals, our DFT code and VASP agreed within 0.05 eV on a centre and 1 point on a share nine times in ten, but another choice of orbitals often changes a share by 10 to 60% of itself, and typically moves a centre by 0.1 eV, or by 0.3 for an early metal's d and 0.7 for a metal's p."}, "notes": ["Our DFT code projects the states on free atoms' orbitals, made orthogonal by Löwdin's method, and our own script averages over energy, so counts and shares are approximate.", "A shell's centre is the mean energy of the middle 80% of its filled states, over all its element's atoms, and its marks are the means around their 10% and 90% points. Its count includes its share of the bonds, so a formally empty shell has one too.", "Energies are from the valence-band top, and states are counted down to −12 eV. A shell may have gaps between its marks, so its centre is a mean and needn't be a level. Weight in a distant band can pull a mark far out, and the centre too.", "The shares of the highest filled and the lowest empty state are means over any states that are degenerate with them. Those within 0.3 eV can differ, since a flatter band nearby can outweigh that state.", "The rest of the states lies in shells that aren't named, such as most elements' outer s, or in no orbital, as between the atoms.", "The remaining notes are on the crystal's structure and ground state.", "In a crystal of molecules, the gap in r²SCAN+rVV10 was typically 35 to 45% narrower than by G₀W₀ in our tests."], "caution": "Some of these results are doubtful; see the notes after them.", "values": {"filled_shells": {"C 2p": {"electrons_per_atom": 2.8, "centre_eV": -4.32, "lower_mark_eV": -8.8, "upper_mark_eV": -0.9}, "H 1s": {"electrons_per_atom": 0.7, "centre_eV": -4.97, "lower_mark_eV": -10.3, "upper_mark_eV": -2.2}, "O 2p": {"electrons_per_atom": 4.6, "centre_eV": -3.74, "lower_mark_eV": -8.4, "upper_mark_eV": -0.7}}, "shares_within_0.3_eV_of_the_valence_band_top_percent": {"C 2p": 84, "O 2p": 13, "H 1s": 2, "the rest": 1}, "shares_within_0.3_eV_of_the_conduction_band_bottom_percent": {"C 2p": 78, "O 2p": 10, "H 1s": 3, "the rest": 8}, "shares_of_the_highest_filled_state_percent": {"C 2p": 86, "O 2p": 11, "H 1s": 2, "the rest": 1}, "shares_of_the_lowest_empty_state_percent": {"C 2p": 85, "H 1s": 3, "O 2p": 2, "the rest": 10}}, "structure": {"cell": {"a": 8.067, "b": 6.196, "c": 10.927, "beta": 97.07}, "sites": [["C", "2a", 0.0351, 0.0043, 0.4463], ["C", "2a", 0.1188, 0.1884, 0.2589], ["C", "2a", 0.1686, 0.0263, 0.3611], ["C", "2a", 0.1896, 0.8677, 0.9802], ["C", "2a", 0.192, 0.8014, 0.3064], ["C", "2a", 0.2234, 1, 0.8834], ["C", "2a", 0.2641, 0.6655, 0.9963], ["C", "2a", 0.2852, 0.9737, 0.5704], ["C", "2a", 0.3241, 0.0856, 0.4519], ["C", "2a", 0.3302, 0.9314, 0.8002], ["C", "2a", 0.3626, 0.0686, 0.6918], ["C", "2a", 0.3734, 0.5965, 0.915], ["C", "2a", 0.405, 0.7285, 0.8178], ["H", "2a", 0.0011, 0.1387, 0.2065], ["H", "2a", 0.0753, 0.7458, 0.2549], ["H", "2a", 0.1011, 0.3491, 0.2951], ["H", "2a", 0.104, 0.9229, 0.0427], ["H", "2a", 0.1661, 0.1586, 0.8721], ["H", "2a", 0.2147, 0.1957, 0.1965], ["H", "2a", 0.2316, 0.6811, 0.3769], ["H", "2a", 0.238, 0.5619, 0.0717], ["H", "2a", 0.2593, 0.3765, 0.5009], ["H", "2a", 0.2869, 0.8119, 0.2435], ["H", "2a", 0.3164, 0.8024, 0.5667], ["H", "2a", 0.3171, 0.233, 0.7014], ["H", "2a", 0.4375, 0.0158, 0.4237], ["H", "2a", 0.4341, 0.4404, 0.9282], ["H", "2a", 0.489, 0.6739, 0.7538], ["H", "2a", 0.4968, 0.0764, 0.6857], ["O", "2a", 0.1153, 0.4992, 0.583], ["O", "2a", 0.1021, 0.9834, 0.5635], ["O", "2a", 0.3522, 0.309, 0.465]], "relaxed_in": "r²SCAN+rVV10", "starting_structure": "a measured one from the Crystallography Open Database"}, "ground_state": {"method": "r²SCAN+rVV10", "program": "our DFT code", "energy_above_hull_meV_per_atom": 141, "magnetic_order": "none"}, "notes_on_the_results": {"notes": ["What a shell has below the lowest energy that is counted, as in the 2s bands of N, O and F, is left out, so its count can be short. That limit may run through a band here, so the marks and centres of H 1s may depend on it.", "The remaining notes are on the crystal's structure and ground state.", "Its volume ends 6% smaller than in the measured structure from which it began. The calculation leaves out thermal and zero-point expansion."]}, "run_times": {"this_property": ["Our DFT code, r²SCAN+rVV10 single point with density of states (64 atoms, 36 k-points, 315-point k-mesh for the density of states): 2.3 min on 16 vCPUs (AMD EPYC)."]}}